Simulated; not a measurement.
{"material": "amorphous SiO₂/largely crystalline HfO₂ with an oxide layer of 50% Tb and 50% Tm", "family": "dipole layers between amorphous silica and largely crystalline hafnia", "design": {"dopant": "Tb", "codopant": "Tm", "share": 50}, "added_cations_1e14_per_cm2": {"Tb": 3.63, "Tm": 3.63}, "method": "Learned potentials made this structure. NEP89 quenched the two films, and PET-MAD relaxed them, and then, with every mass set to 25 u, melted the middle of the stack at 5000 K, held it at 3200 K for 4.5 ps, cooled it to 1400 K in 9 ps and then to 100 K, and relaxed it. r²SCAN in our DFT code at 500 eV (PAW, Γ point, dipole correction) then relaxed it for up to 12 steps, towards 0.12 eV/Å. Atoms tagged 0 stayed where the potentials put them, and those tagged 2 moved as one body. The undoped stacks' and crystalline oxides' values were calculated beforehand in our DFT code, with the same PAW files. A threshold shift is the vacuum step of a blank, which is the same stack with a layer of HfO₂, less this stack's. The learned potential is poor for open 4f shells, so it melted Y in place of Tb, and only the DFT relaxation tells the two apart. There Tb is trivalent, with its 4f electrons held in the core, so their levels are left out of the gap. The learned potential is poor for open 4f shells, so it melted Lu in place of Tm, and only the DFT relaxation tells the two apart. There Tm is trivalent, with its 4f electrons held in the core, so their levels are left out of the gap.", "check_against_measurements": "This method missed its check: for six elements, differences between mean shifts were 0.32 V off, where 0.25 was allowed and predicting no change gives 0.44. That supports a large change's direction, and not its size. The other quantities are unchecked. No measured shift was compared for Tb. No measured shift was compared for Tm.", "limits": "There is no silicon channel, gate metal or fixed charge, and the layer was put at the interface by hand. The potentials have no explicit long-range electrostatics. PET-MAD's energies favour large dipoles more than r²SCAN's do, so it probably exaggerates differences between layers. The slab's free faces can set its gap. The melt's height is fixed by an assumed volume for each oxide, which the added thickness mostly repeats.", "note": "This is one small glass. Its step scatters from glass to glass by 0.6 to 1.2 V, depending on the layer, so only the mean of many is a prediction. A state's shares are as our DFT code divides it among the atoms, and another division would give other shares.", "caution": "Some of these results are doubtful; see the notes after them.", "zero_of_the_shifts": "The blank only adds HfO₂ to HfO₂, which should shift nothing, yet its vacuum step lies 0.26 ± 0.05 V from that of the stack with no layer, for an unknown cause. So the zero of these shifts is unsure by about that much, and those from the blank were mostly more negative than the measured ones.", "threshold_shift_of_all_cells_V": {"mean": -0.295, "standard_error": 0.077, "cells": 128, "mean_from_the_stack_with_no_layer": -0.03}, "r2SCAN": {"vacuum_step_hafnia_less_silica_eV": -1.41, "slab_gap_eV": 4.49, "highest_filled_state_shares": {"O": 0.95, "Si": 0.02, "Hf": 0.02, "Tb": 0.01, "Tm": 0.0}, "lowest_empty_state_shares": {"O": 0.4, "Si": 0.0, "Hf": 0.59, "Tb": 0.0, "Tm": 0.0}, "threshold_shift_V": -0.534, "largest_force_left_eV_per_angstrom": 0.061, "dopants": {"Tb": {"effective_coordination_number": 5.31, "oxygen_bond_angstrom": 2.309, "share_of_its_oxygens_on_Si": 0.43, "share_of_its_oxygens_on_Hf": 0.67}, "Tm": {"effective_coordination_number": 5.68, "oxygen_bond_angstrom": 2.231, "share_of_its_oxygens_on_Si": 0.4, "share_of_its_oxygens_on_Hf": 0.55}}, "Si_O_Si_bridges": 41, "oxygens_on_one_Si": 14, "O_O_bonds": 0}, "structure_from_the_learned_potentials": {"cell_angstrom": [10.5, 10.5, 29.0], "elements": "O O O O O Si Si O Si Si Si Si O O O O O O Si O O O Si O Si Si O Si Si O O O O O O Si O O O O Si O O O O Si Si Si O O O Si Si Si O O O O O O O Si O O O Si O O Si Si O O Hf Hf O Hf Hf O Hf O O O O O Hf O O O O Hf O O Hf Hf Hf Hf Hf O Hf O O Hf Hf O O O O O O O O Hf O O Hf O Hf O O O O O Hf O O Hf O O O O O Hf O O O O Hf O Hf O O O Hf O Tb O Tb O Tm O O Tb Tm O O O O O Tm O O Tm Tb O", "tags": "11100010101011010011110001001100010111001110101101010011110111000111000021212112221112111112212111112221211122222222222121111112212221112112122211111111111111111111", "positions_angstrom": [[9.578, 9.7, 10.29], [1.534, 7.664, 10.016], [8.361, 5.702, 12.587], [3.056, 2.138, 5.19], [9.836, 2.84, 7.483], [6.588, 8.017, 8.44], [9.689, 5.418, 11.711], [6.633, 6.939, 7.236], [2.909, 8.208, 9.294], [5.746, 5.693, 6.748], [5.393, 2.728, 11.306], [9.728, 3.36, 5.928], [7.677, 0.53, 11.528], [1.556, 2.771, 12.022], [7.892, 8.933, 8.285], [10.259, 8.176, 8.317], [4.562, 0.267, 6.357], [6.863, 2.815, 7.423], [5.34, 7.752, 11.183], [2.852, 4.786, 13.396], [5.216, 1.14, 11.702], [6.322, 7.382, 9.914], [1.737, 2.535, 6.024], [1.404, 1.349, 7.1], [3.181, 6.99, 6.603], [0.228, 6.961, 9.294], [0.522, 5.616, 8.432], [4.098, 9.515, 7.224], [9.148, 10.387, 11.707], [4.99, 6.414, 15.431], [2.936, 9.624, 8.376], [5.341, 8.984, 8.113], [10.031, 4.957, 6.054], [0.999, 8.605, 14.207], [1.696, 6.51, 6.202], [0.241, 2.459, 11.15], [3.874, 8.226, 10.594], [3.419, 2.188, 13.764], [3.284, 7.019, 8.238], [5.412, 4.876, 8.109], [5.455, 10.211, 15.071], [0.459, 1.91, 9.617], [6.434, 3.502, 12.223], [1.871, 3.975, 6.792], [3.935, 3.427, 11.438], [6.883, 3.196, 5.828], [3.605, 6.217, 16.247], [2.932, 3.321, 12.7], [3.531, 8.483, 6.101], [1.618, 2.134, 15.524], [0.426, 2.668, 5.068], [6.364, 7.294, 15.83], [5.512, 3.273, 8.223], [0.095, 1.511, 8.055], [9.69, 6.438, 10.411], [9.898, 3.867, 11.223], [0.341, 6.12, 12.691], [9.157, 9.296, 12.85], [6.562, 4.777, 5.699], [5.949, 9.067, 11.879], [7.392, 1.535, 18.177], [9.321, 9.447, 8.726], [9.449, 0.382, 7.958], [4.343, 6.039, 6.023], [8.344, 2.953, 5.22], [6.303, 0.092, 12.25], [5.691, 2.766, 9.713], [5.052, 6.604, 12.277], [0.892, 5.282, 6.894], [4.426, 1.811, 5.981], [4.299, 2.592, 7.404], [5.72, 2.302, 5.133], [7.431, 1.72, 23.502], [9.084, 0.245, 18.386], [2.178, 0.576, 23.921], [3.848, 2.6, 19.839], [3.931, 1.727, 23.502], [5.606, 1.676, 19.938], [0.381, 7.929, 19.719], [2.175, 5.83, 23.929], [0.428, 2.98, 21.923], [9.178, 8.27, 23.871], [0.47, 1.397, 18.228], [5.839, 3.764, 15.322], [3.941, 8.055, 19.781], [5.683, 0.576, 23.925], [7.305, 4.128, 18.12], [2.097, 4.096, 20.238], [3.65, 1.5, 17.996], [7.457, 2.836, 19.813], [7.512, 9.426, 18.273], [0.426, 5.505, 22.115], [3.926, 6.98, 23.499], [0.943, 8.224, 16.252], [9.179, 9.638, 22.393], [0.086, 2.581, 16.573], [7.475, 8.161, 19.804], [0.545, 3.993, 18.12], [0.353, 2.758, 19.872], [0.854, 6.699, 17.839], [9.176, 5.828, 23.932], [0.428, 1.723, 23.502], [5.68, 9.641, 22.396], [5.862, 4.236, 20.296], [5.678, 5.832, 23.929], [2.258, 6.787, 19.917], [4.05, 4.118, 18.492], [2.092, 9.324, 20.164], [7.431, 0.255, 22.104], [5.678, 3.018, 23.876], [9.179, 3.015, 23.885], [2.178, 9.644, 22.393], [2.175, 8.271, 23.865], [0.427, 8.231, 21.912], [7.429, 6.977, 23.501], [0.427, 0.258, 22.107], [9.178, 4.387, 22.41], [7.438, 2.978, 21.923], [5.674, 8.272, 23.871], [5.742, 6.9, 19.766], [3.929, 8.232, 21.913], [6.479, 0.121, 13.871], [2.175, 0.105, 18.452], [2.138, 1.527, 20.065], [9.181, 1.155, 16.437], [5.714, 5.31, 18.573], [3.917, 6.582, 17.841], [7.433, 8.227, 21.915], [3.927, 5.504, 22.116], [5.577, 0.96, 16.145], [3.932, 0.258, 22.109], [5.678, 4.392, 22.407], [2.18, 3.018, 23.877], [5.655, 9.358, 20.254], [9.149, 1.53, 19.954], [9.061, 6.913, 19.358], [0.426, 6.979, 23.499], [0.242, 9.239, 18.165], [2.205, 5.25, 18.545], [9.177, 0.571, 23.923], [9.196, 4.029, 20.275], [7.43, 5.504, 22.115], [2.175, 4.391, 22.406], [3.93, 2.98, 21.92], [3.911, 2.79, 15.839], [2.881, 4.782, 16.402], [2.347, 6.824, 13.194], [1.823, 10.057, 16.424], [6.328, 5.187, 13.425], [7.298, 6.924, 14.591], [9.678, 7.336, 15.895], [9.173, 5.738, 17.405], [5.618, 0.191, 18.345], [3.842, 9.349, 18.29], [3.979, 9.952, 14.51], [5.989, 8.876, 15.906], [6.887, 6.643, 17.246], [9.158, 3.91, 16.056], [7.37, 2.628, 16.289], [10.135, 1.174, 11.983], [2.543, 7.151, 15.489], [9.284, 7.469, 13.774], [2.038, 0.27, 14.365], [9.221, 9.332, 20.263]]}, "structure_after_r2SCAN": {"cell_angstrom": [10.5, 10.5, 29.0], "elements": "O O O O O Si Si O Si Si Si Si O O O O O O Si O O O Si O Si Si O Si Si O O O O O O Si O O O O Si O O O O Si Si Si O O O Si Si Si O O O O O O O Si O O O Si O O Si Si O O Hf Hf O Hf Hf O Hf O O O O O Hf O O O O Hf O O Hf Hf Hf Hf Hf O Hf O O Hf Hf O O O O O O O O Hf O O Hf O Hf O O O O O Hf O O Hf O O O O O Hf O O O O Hf O Hf O O O Hf O Tb O Tb O Tm O O Tb Tm O O O O O Tm O O Tm Tb O", "tags": "11100010101011010011110001001100010111001110101101010011110111000111000021212112221112111112212111112221211122222222222121111112212221112112122211111111111111111111", "positions_angstrom": [[9.642, 9.687, 10.25], [1.493, 7.653, 9.995], [8.344, 5.648, 12.443], [3.056, 2.138, 5.19], [9.836, 2.84, 7.483], [6.588, 8.017, 8.44], [9.674, 5.448, 11.566], [6.633, 6.939, 7.236], [2.87, 8.208, 9.272], [5.746, 5.693, 6.748], [5.26, 2.731, 11.216], [9.728, 3.36, 5.928], [7.561, 0.522, 11.155], [1.544, 2.556, 12.051], [7.892, 8.933, 8.285], [10.282, 8.198, 8.234], [4.562, 0.267, 6.357], [6.863, 2.815, 7.423], [5.297, 7.77, 11.136], [2.716, 4.9, 13.05], [5.074, 1.124, 11.514], [6.283, 7.37, 9.894], [1.737, 2.535, 6.024], [1.404, 1.349, 7.1], [3.181, 6.99, 6.603], [0.184, 6.979, 9.233], [0.522, 5.616, 8.432], [4.098, 9.515, 7.224], [9.027, 10.459, 11.554], [5.05, 6.561, 15.149], [2.936, 9.624, 8.376], [5.341, 8.984, 8.113], [10.031, 4.957, 6.054], [0.988, 8.739, 13.798], [1.696, 6.51, 6.202], [0.233, 2.457, 11.098], [3.785, 8.214, 10.61], [3.588, 2.382, 13.562], [3.284, 7.019, 8.238], [5.412, 4.876, 8.109], [5.455, 10.379, 14.744], [0.511, 1.89, 9.593], [6.226, 3.49, 12.22], [1.871, 3.975, 6.792], [3.788, 3.424, 11.15], [6.883, 3.196, 5.828], [3.617, 6.407, 15.881], [2.9, 3.402, 12.508], [3.531, 8.483, 6.101], [1.639, 2.333, 15.126], [0.426, 2.668, 5.068], [6.391, 7.489, 15.548], [5.512, 3.273, 8.223], [0.095, 1.511, 8.055], [9.564, 6.482, 10.273], [10.023, 3.924, 11.1], [0.317, 6.226, 12.46], [8.938, 9.45, 12.751], [6.562, 4.777, 5.699], [5.889, 9.092, 11.805], [7.422, 1.63, 17.762], [9.331, 9.444, 8.691], [9.449, 0.382, 7.958], [4.343, 6.039, 6.023], [8.344, 2.953, 5.22], [6.244, 0.146, 12.012], [5.766, 2.773, 9.689], [4.986, 6.621, 12.202], [0.892, 5.282, 6.894], [4.426, 1.811, 5.981], [4.299, 2.592, 7.404], [5.72, 2.302, 5.133], [7.446, 1.781, 23.061], [9.118, 0.337, 17.962], [2.194, 0.638, 23.481], [3.874, 2.701, 19.406], [3.946, 1.788, 23.061], [5.622, 1.758, 19.516], [0.406, 8.033, 19.295], [2.19, 5.891, 23.489], [0.443, 3.041, 21.482], [9.194, 8.331, 23.43], [0.496, 1.525, 17.809], [5.838, 3.977, 15.175], [3.962, 8.123, 19.346], [5.698, 0.638, 23.484], [7.358, 4.233, 17.716], [2.131, 4.178, 19.792], [3.659, 1.595, 17.604], [7.481, 2.92, 19.38], [7.549, 9.527, 17.86], [0.441, 5.567, 21.674], [3.941, 7.041, 23.058], [0.982, 8.399, 15.832], [9.194, 9.699, 21.952], [0.084, 2.694, 16.149], [7.493, 8.214, 19.348], [0.542, 4.126, 17.681], [0.375, 2.857, 19.436], [0.904, 6.847, 17.433], [9.191, 5.889, 23.491], [0.443, 1.784, 23.062], [5.695, 9.702, 21.956], [5.839, 4.302, 19.844], [5.693, 5.894, 23.488], [2.272, 6.867, 19.53], [4.072, 4.186, 17.994], [2.095, 9.41, 19.741], [7.446, 0.316, 21.663], [5.693, 3.08, 23.436], [9.194, 3.076, 23.444], [2.193, 9.705, 21.952], [2.19, 8.332, 23.424], [0.442, 8.293, 21.472], [7.444, 7.038, 23.061], [0.442, 0.32, 21.666], [9.193, 4.448, 21.969], [7.453, 3.039, 21.482], [5.69, 8.334, 23.43], [5.757, 6.95, 19.361], [3.944, 8.293, 21.472], [6.535, 0.311, 13.605], [2.18, 0.21, 18.053], [2.16, 1.614, 19.659], [9.218, 1.23, 16.019], [5.743, 5.382, 18.13], [3.928, 6.715, 17.484], [7.448, 8.288, 21.474], [3.942, 5.566, 21.675], [5.568, 1.121, 15.809], [3.947, 0.319, 21.668], [5.693, 4.454, 21.966], [2.195, 3.079, 23.436], [5.677, 9.418, 19.808], [9.177, 1.619, 19.531], [9.105, 6.997, 18.956], [0.442, 7.04, 23.058], [0.276, 9.37, 17.741], [2.206, 5.373, 18.124], [9.192, 0.633, 23.482], [9.218, 4.115, 19.84], [7.445, 5.565, 21.675], [2.19, 4.452, 21.965], [3.945, 3.041, 21.479], [3.902, 2.956, 15.67], [2.845, 5.0, 16.006], [2.36, 6.991, 12.783], [1.832, 10.244, 15.995], [6.319, 5.257, 13.331], [7.316, 7.096, 14.315], [9.716, 7.481, 15.564], [9.235, 5.829, 17.006], [5.648, 0.26, 17.95], [3.836, 9.446, 17.877], [4.014, 10.105, 14.122], [5.967, 9.056, 15.616], [6.94, 6.845, 16.955], [9.152, 4.001, 15.61], [7.391, 2.697, 15.886], [9.943, 1.272, 11.888], [2.619, 7.377, 15.097], [9.285, 7.572, 13.49], [2.082, 0.485, 13.933], [9.239, 9.411, 19.828]]}, "notes_on_the_results": {"known_limit": "Where our DFT code holds a lanthanide's 4f shell in the core, it uses pslibrary's PAW files with an added f projector. That projector was set by agreement with VASP, so a repeat in VASP isn't wholly independent. "}, "run_times": ["melt and quench of 2 cells with the learned potential PET-MAD, 64 runs (164 atoms): 1,967 to 5,433 s each on 4 vCPUs (AMD EPYC, Intel Xeon).", "r²SCAN relaxation in our DFT code, 128 runs (164 atoms): 155 to 978 s each on 16 vCPUs (AMD EPYC, Intel Xeon).", "HSE06 single point in our DFT code, 4 runs (164 atoms): 608 to 1,750 s each on 16 vCPUs (AMD EPYC, Intel Xeon)."]}